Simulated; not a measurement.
{"formula": "BiSbTe3", "space_group": "P2/m", "property": "a dopant's or impurity's charge states, levels and formation energy", "of": {"defect": "W on Bi's site"}, "series": ["Guests on Bi's site in BiSbTe3 (P2/m)", "W on Bi's site in different crystals"], "results": {"r²SCAN+rVV10": {"method": {"name": "r²SCAN+rVV10 supercell at one k-point, searched from several starting structures in PBEsol, corrected for its size, and set against HSE06's band edges, with the energies of the states that are stable or nearly so from a larger supercell of 100 atoms at four k-points", "program": "VASP 6.6.1 for the supercells and the alignment of the band edges, and our DFT code for the host's permittivities, gap in HSE06 and competing phases, with our own scripts for the search, the relaxations and the size correction", "known_error": "As it's run here, against 33 measured levels of 4d and 5d metals on a site (21 in Si or Ge), this method was 0.18 eV off on average, or 14% of the gap (35% at worst), and mostly too high, where guessing mid-gap is 26% off. Any that it didn't find in the gap (5) count as at its edge. That passed our mark. For impurities of all sorts it missed our pass mark in Ge, since it lacked over a fifth of the levels and it often mistook the change from one guest to another: 29 levels were 24% of the gap off on average, and mostly too high. The tests of the method as it's run here weren't blind: the calculation, and our rules for which values count, were refined after results on those cases had been seen, though nothing was fitted to them. Formation energies were checked only for 8 interstitial 3d metals in Si, and were 0.43 eV (16%) from measured ones on average, and mostly too low.", "formation_energies": "They are VASP's, all lowered by 0.06 eV, which is our DFT code's difference from it on single points at a charge of 0, each with its own elements. That is because VASP's PAW files here are lighter."}, "values": {"host_band_gap_in_HSE06_eV": 0.6, "stable_charges": [3, 0], "further_charges_may_be_stable": true, "transition_levels": [{"charges": "+3/0", "above_valence_band_eV": 0.06, "below_conduction_band_eV": 0.54}], "formation_energy_with_fermi_level_at_valence_band_top_eV": {"+3": 1.32, "+2": 1.44, "+1": 1.53, "0": 1.5}, "formation_energy_with_fermi_level_in_mid_gap_eV": 1.5, "growth_for_these_energies": {"favours_the_defect": "most", "chemical_potentials_from_elements_at_0_K_eV": {"W": 0.0, "Bi": -0.42}, "in_equilibrium_with": ["elemental W", "solid WTe₂ from the Materials Project", "solid Bi₂Te₃ from the Materials Project"]}, "unpaired_electrons": {"+3": 0, "0": 3}}, "bader_charges": {"method": "Bader's partition of r²SCAN+rVV10's density in our DFT code, on VASP's structures and spins, in units of e. They are usually much smaller than formal charges.", "by_the_cell's_charge": {"+3": {"guest": 1.02, "atom_that_it_replaces": 0.77, "nearest_neighbours": [{"element": "Te", "count": 6, "mean_charge": -0.41, "in_the_perfect_crystal": -0.5}]}, "0": {"guest": 0.88, "atom_that_it_replaces": 0.77, "nearest_neighbours": [{"element": "Te", "count": 6, "mean_charge": -0.5, "in_the_perfect_crystal": -0.5}]}}}, "second_code": {"method": "Our DFT code repeated the stable states in r²SCAN+rVV10 as single points on VASP's structures and spins, with its own PAW files and its own energies of the elements. It then searched each for a lower electronic state, with the spin free and the atoms held. The structures, the band edges, any change in a larger supercell and any hydrogen-like estimate are taken from the first calculation, so those aren't checked.", "levels_above_valence_band": {"(+3/0)": {"VASP_eV": 0.06, "dft_eV": 0.06, "difference_as_percent_of_the_gap": -0.5}}, "formation_energy_from_the_elements_in_mid_gap": {"VASP_eV": 1.97, "dft_eV": 1.92, "difference_as_percent": -2.8}, "search_by_charge": {"+3": "It found no state more than 0.05 eV lower.", "0": "It found no state more than 0.05 eV lower."}}}, "HSE06": {"method": {"name": "HSE06 supercell at one k-point, with the atoms relaxed from where r²SCAN+rVV10 left them after a search in PBEsol, and corrected for its size, with r²SCAN+rVV10's changes of energy in a larger supercell of 100 atoms at four k-points", "program": "Our DFT code, after the semilocal runs in VASP 6.6.1, with our own scripts for the search, the relaxations and the size correction", "known_error": "As it's run here, against 33 measured levels of 4d and 5d metals on a site (21 in Si or Ge), this method was 0.12 eV off on average, or 10% of the gap (32% at worst), and mostly too high, where guessing mid-gap is 26% off. Any that it didn't find in the gap (6) count as at its edge. That passed our mark. For impurities of all sorts it missed our pass mark in Ge, since it lacked over a fifth of the levels and it often mistook the change from one guest to another: 30 levels were 24% of the gap off on average, and mostly too high. The tests of the method as it's run here weren't blind: the calculation, and our rules for which values count, were refined after results on those cases had been seen, though nothing was fitted to them."}, "values": {"host_band_gap_eV": 0.63, "stable_charges": [2, 1, 0], "transition_levels": [{"charges": "+2/+1", "above_valence_band_eV": 0.03, "below_conduction_band_eV": 0.6}, {"charges": "+1/0", "above_valence_band_eV": 0.04, "below_conduction_band_eV": 0.59}]}}, "DD-RSH-CAM": {"method": {"name": "DD-RSH-CAM supercell at one k-point, with the atoms relaxed from where r²SCAN+rVV10 left them after a search in PBEsol, and corrected for its size, with r²SCAN+rVV10's changes of energy in a larger supercell of 100 atoms at four k-points", "program": "Our DFT code, after the semilocal runs in VASP 6.6.1, with our own scripts for the search, the relaxations and the size correction", "known_error": "As it's run here, against 31 measured levels of 4d and 5d metals on a site (21 in Si or Ge), this method was 0.17 eV off on average, or 13% of the gap (32% at worst), and mostly too high, where guessing mid-gap is 25% off. Any that it didn't find in the gap (6) count as at its edge. That passed our mark. It gave no value for 2 more. For impurities of all sorts it missed our pass mark in Ge, since it lacked over a fifth of the levels and it often mistook the change from one guest to another: 30 levels were 23% of the gap off on average, and mostly too high. The tests of the method as it's run here weren't blind: the calculation, and our rules for which values count, were refined after results on those cases had been seen, though nothing was fitted to them."}, "values": {"host_band_gap_eV": 0.47, "stable_charges": [0], "transition_levels": []}}}, "formation_energy_from_the_elements_in_mid_gap": {"about": "The guest comes from its element at 0 K, and any atom that it replaces returns to its own, so no compound limits their chemical potentials. The Fermi level is in the middle of HSE06's gap, and each method has its own lowest charge there. The elements have r²SCAN's structures and magnetic orders in each method, but for weak moments and moves worth under 0.05 eV, and any change that r²SCAN found in a larger supercell is added in each. Unless it's noted otherwise, the r²SCAN and rev-vdW-DF2 values are VASP's, shifted by our DFT code's difference from it on single points in r²SCAN. The HSE06 value comes from the same code and supercells as its levels, with no dispersion forces. The rev-vdW-DF2 value comes from single points in VASP on r²SCAN's structures and spins, at each charge within 0.5 eV of the lowest in r²SCAN. HSE06's and rev-vdW-DF2's formation energies haven't been checked against measurements. HSE06's value rests on elemental W, and a hybrid is poorly suited to a metal with partly filled d bands.", "r²SCAN+rVV10": {"program": "VASP, shifted towards our DFT code", "charge": 0, "energy_eV": 1.92}, "HSE06": {"program": "our DFT code", "charge": 0, "energy_eV": 1.61, "by_charge_with_fermi_level_at_valence_band_top_eV": {"+2": 1.54, "+1": 1.57, "0": 1.61}}, "rev-vdW-DF2": {"program": "VASP, shifted towards our DFT code", "charge": 0, "energy_eV": 2.28}, "agreement": {"on_the_sign": "they agree", "spread_eV": 0.67, "spread_as_percent_of_the_mean_size": 35}}, "explaining_quantities": {"about": "These are for the first supercell, and the charges that came out stable, except those whose energy is only an estimate. Each functional relaxes from the last one's structure, and stops once it's predicted to gain under 8 meV more (16 in r²SCAN, after its first step), so distances may be a few hundredths of an Å off its own minimum, or still the last one's. One k-point can split bonds that should be equal, by as much as 6% for a soft centre in a narrow gap, and so a splitting of that size doesn't show a real distortion. A guest's move off its site may be false too. Orbitals are Kohn–Sham ones at the supercell's one k-point, which misses the band edges, and count from that functional's own valence-band top with no correction for the cell's charge, so they aren't transition levels. The nearest atoms needn't all be bonded.", "host_band_edges_on_r²SCAN+rVV10's_structure_with_the_mean_potentials_aligned": {"r²SCAN+rVV10": {"valence_band_top_eV": 0.0, "conduction_band_bottom_eV": 0.44}, "HSE06": {"valence_band_top_eV": -0.16, "conduction_band_bottom_eV": 0.44}}, "host_static_permittivity_in_r²SCAN_principal_values": [27.1, 157.0, 159.9], "r²SCAN+rVV10": {"moments_and_shares": "within VASP's atomic spheres", "nearest_atoms_of_the_replaced_atom_Å": {"Te": [3.05, 3.06, 3.09, 3.22, 3.22, 3.24]}, "by_charge": {"+3": {"nearest_atoms_Å": {"Te": [2.71, 2.74, 2.74, 2.79, 2.83]}, "guest_off_its_site_Å": 0.18, "largest_move_of_a_host_atom_Å": 0.49, "the_cell's_moment_μB": 0, "highest_filled_orbital": {"eV": -0.35, "percent_on_the_guest": 9}, "lowest_empty_orbital": {"eV": 0.13, "percent_on_the_guest": 55}}, "0": {"nearest_atoms_Å": {"Te": [2.78, 2.79, 2.8, 2.85, 2.86, 2.86]}, "guest_off_its_site_Å": 0.24, "largest_move_of_a_host_atom_Å": 0.44, "the_cell's_moment_μB": 3, "moment_on_the_guest_μB": 2.25, "highest_filled_orbital": {"eV": 0.04, "percent_on_the_guest": 33}, "lowest_empty_orbital": {"eV": 0.67, "percent_on_the_guest": 3}}}}, "HSE06": {"moments_and_shares": "Hirshfeld's and Voronoi's, in our DFT code", "nearest_atoms_of_the_replaced_atom_Å": {"Te": [3.04, 3.06, 3.08, 3.21, 3.21, 3.23]}, "by_charge": {"+2": {"nearest_atoms_Å": {"Te": [2.72, 2.73, 2.77, 2.78, 2.8, 2.8]}, "guest_off_its_site_Å": 0.26, "largest_move_of_a_host_atom_Å": 0.52, "the_cell's_moment_μB": 1, "moment_on_the_guest_μB": 1.23, "highest_filled_orbital": {"eV": -0.28, "percent_on_the_guest": 19}, "lowest_empty_orbital": {"eV": 0.35, "percent_on_the_guest": 32}}, "+1": {"nearest_atoms_Å": {"Te": [2.75, 2.77, 2.79, 2.84]}, "guest_off_its_site_Å": 0.24, "largest_move_of_a_host_atom_Å": 0.46, "the_cell's_moment_μB": 2, "moment_on_the_guest_μB": 1.84, "highest_filled_orbital": {"eV": -0.18, "percent_on_the_guest": 21}, "lowest_empty_orbital": {"eV": 0.37, "percent_on_the_guest": 25}}, "0": {"nearest_atoms_Å": {"Te": [2.8, 2.81, 2.81, 2.84, 2.84, 2.85]}, "guest_off_its_site_Å": 0.26, "largest_move_of_a_host_atom_Å": 0.43, "the_cell's_moment_μB": 3, "moment_on_the_guest_μB": 2.27, "highest_filled_orbital": {"eV": 0.02, "percent_on_the_guest": 16}, "lowest_empty_orbital": {"eV": 0.94, "percent_on_the_guest": 1}}}}, "DD-RSH-CAM": {"moments_and_shares": "Hirshfeld's and Voronoi's, in our DFT code", "nearest_atoms_of_the_replaced_atom_Å": {"Te": [3.05, 3.06, 3.09, 3.22, 3.22, 3.24]}, "by_charge": {"0": {"nearest_atoms_Å": {"Te": [2.8, 2.81, 2.81, 2.84, 2.85, 2.86]}, "guest_off_its_site_Å": 0.27, "largest_move_of_a_host_atom_Å": 0.44, "the_cell's_moment_μB": 3, "moment_on_the_guest_μB": 2.29, "highest_filled_orbital": {"eV": -0.05, "percent_on_the_guest": 14}, "lowest_empty_orbital": {"eV": 0.76, "percent_on_the_guest": 2}}}}}, "structure": {"host": {"relaxed_in": "r²SCAN+rVV10", "relaxed_by": "our DFT code", "cell": {"a": 7.526, "b": 4.339, "c": 10.692, "beta": 103.61}, "sites": [["Bi", "2m", 0.3967, 0, 0.1951], ["Sb", "2n", 0.1013, 0.5, 0.8084], ["Te", "1a", 0, 0, 0], ["Te", "1e", 0.5, 0.5, 0], ["Te", "2m", 0.2064, 0, 0.646], ["Te", "2n", 0.2771, 0.5, 0.3604]], "starting_structure": "an ordered model of a disordered alloy, made by putting other elements into a structure from the Materials Project or the Crystallography Open Database and relaxing it with the learned potential PET-OMat"}, "defect_in_r²SCAN+rVV10": {"supercell_vectors_Å": [[-7.526, 8.678, 0.004], [5.016, 4.339, 10.388], [2.51, 8.678, -10.393]], "the_16_nearest_atoms_from_the_guest_by_charge_Å": {"+3": [["Te", 2.23, -0.02, 1.54], ["Te", -1.11, 1.89, 1.63], ["Te", -1.15, -1.89, 1.62], ["Te", -2.26, 0.0, -1.63], ["Te", 1.15, 1.95, -1.67], ["Te", 1.12, -1.97, -1.7], ["Sb", -3.74, 2.13, 0.15], ["Bi", 0.01, -4.34, 0.14], ["Sb", -3.78, -2.15, 0.14], ["Bi", 0.07, 4.36, 0.15], ["Sb", 3.78, -2.24, 0.07], ["Sb", 3.79, 2.24, 0.13], ["Sb", -1.23, 2.13, -3.89], ["Sb", -1.25, -2.18, -3.9], ["Bi", 2.56, 0.0, -3.9], ["Te", -4.92, -0.01, 1.85]], "0": [["Te", 2.28, -0.01, 1.6], ["Te", -1.15, -1.92, 1.68], ["Te", -1.13, 1.92, 1.7], ["Te", 1.17, 2.0, -1.66], ["Te", 1.16, -2.01, -1.67], ["Te", -2.32, 0.0, -1.67], ["Sb", -3.69, 2.16, 0.19], ["Sb", -3.73, -2.15, 0.2], ["Bi", 0.01, -4.32, 0.23], ["Bi", -0.01, 4.33, 0.23], ["Sb", 3.75, -2.18, 0.19], ["Sb", 3.77, 2.18, 0.21], ["Sb", -1.27, 2.17, -3.77], ["Sb", -1.25, -2.18, -3.81], ["Bi", 2.52, -0.01, -3.83], ["Te", -4.91, -0.02, 1.88]]}}}, "notes": {"on all the methods": ["Charges from +3 to −3 were calculated, in a supercell of 50 atoms whose images lie 11.5 Å apart. There, at one mean-value k-point, away from Γ, VASP relaxed 62 defect structures with PBEsol, and then, with r²SCAN+rVV10, the best at each charge that the defect held. A relaxation stops, often at its first step in the second functional, once it is predicted to gain under 4 meV more in the first or 8 meV in the second (16 after its first step), and that gain is counted. One that runs out of steps may have up to 50 meV left. The size correction (after Kumagai and Oba) uses a static permittivity of 27 to 160 by axis. Across a direct gap of only 0.47 eV that permittivity may be too large, and so the correction too small. It may also be unconverged. Of the structures in PBEsol, 16 began from random distortions, at charges of +3, +2, +1 and 0. Where PBEsol left other forms near the best there, the lowest few were relaxed in r²SCAN+rVV10 too. That stage found no clearly lower state that is counted.", "Only the nearest neighbours are listed, so longer bonds may be left out.", "Every value leaves out spin–orbit coupling, which in r²SCAN+rVV10 narrows the host's gap by 0.35 eV (78%). It is strong in the 5d shell of W, so any level or spin that involves that shell is less sure.", "The host was relaxed with its symmetry kept. On a coarser k-mesh that both codes took, VASP's gap with the supercell's PAW files differs from our DFT code's in HSE06 by −0.069 eV (−11.4%), and in DD-RSH-CAM by −0.055 eV (−11.9%). The conduction-band bottom is set by our DFT code's gap, so depths below it from VASP's cells would change by as much against VASP's own.", "DD-RSH-CAM's share of exact exchange comes from the electronic permittivity in r²SCAN, and wasn't made self-consistent. Fitted to the screening in the random-phase approximation on r²SCAN's bands, its inverse range is 1.17 Å⁻¹.", "Spin–orbit coupling closes the host's gap in r²SCAN, or nearly does, and may invert its bands, so that gap's change may understate how far the edges move.", "The search can still miss a lower structure. In 91 settled defects of a random sample, twelve further random starting structures at each charge that they held lowered the least energy at some Fermi level by over 0.1 eV in 11, in r²SCAN's first supercell. The median of those falls was 0.4 eV (17% of the gap), and the largest 1.9 eV. Counting unstable charges too, 27 of 424 states fell by over 0.1 eV. This record's values include no such further random structures.", "To scale any error here, 0.1 eV is 17% of this crystal's gap in HSE06. The tests and other runs of ours that the methods' notes cite mostly used earlier builds of the programs."], "on r²SCAN+rVV10": ["Aligned by the mean electrostatic potential, HSE06's valence-band top lies 0.16 eV below r²SCAN+rVV10's, and its conduction-band bottom 0.01 eV above r²SCAN+rVV10's, whose gap is 0.44 eV with the supercell's settings. Unless it is said below, a deep level stays put while those edges move, so its depth changes by that edge's shift.", "With r²SCAN+rVV10, VASP also relaxed the states that are stable or nearly so in a larger supercell, of 100 atoms whose images lie 15.1 Å apart, and corrected them likewise. That changed their energies by +0.27 eV at +3, +0.16 eV at +2, +0.17 eV at +1 and +0.03 eV at 0. In that cell they and the perfect crystal were last relaxed with four k-points in place of one, which by itself changed their energies by up to 0.03 eV, except that a state with a trapped or a widely spread carrier kept one, and takes that change from a state without it. The results include those changes, while the structures are the first cell's. Any other charge takes the change of the nearest one that was repeated. Counting from the valence-band top, the first cell alone gave (+3/0) at 0.14 eV.", "The level (+3/0) takes more than one electron at once, but there the charge +2 lies 0.06 eV higher and +1 lies 0.09 eV higher, so near that a negative U isn't shown.", "At a charge of +3, it has 6 Te at 2.71 to 2.83 Å, where Bi had 6 Te at 3.06 to 3.23 Å. At a charge of 0, with three unpaired electrons and 78% of the atoms' spin on one W, it has 6 Te at 2.78 to 2.86 Å, where Bi had 6 Te at 3.06 to 3.23 Å.", "These energies put the crystal 2 meV per atom above its competing phases of other formulas, which is within the functional's error, so it is taken as level with them, which narrows the chemical potentials' range or fixes them.", "Where W has a partly filled d or f shell, its levels are less sure, since r²SCAN misplaces such a shell. At a charge of −1 a state with two unpaired electrons lay lowest in PBEsol, but had some of its charge in a band. So the one that was kept, with no unpaired electrons, may be an excited state, and that charge more stable than it seems. At a charge of −3 a state with two unpaired electrons lay lowest in PBEsol, but had some of its charge in a band. So the one that was kept, with no unpaired electrons, may be an excited state, and that charge more stable than it seems. That near the valence-band top, and at so high a charge, (+3/0) may not lie in the gap at all, given the error of the correction for the cell's size.", "With the Fermi level at the valence-band top, the formation energy is 4.33 eV at a charge of −3. By these runs that charge is never stable, and in a larger cell the defect may not keep it.", "The level (+3/0) lies inside r²SCAN's own valence band, and would leave the gap if it moved with that edge to HSE06's.", "The chemical potentials rest on energies at 0 K in r²SCAN+rVV10, by our DFT code, of the elements, the host and any competing phases, each relaxed within its symmetry and searched for lower magnetic states in small cells. Those phases were picked from lists of known and predicted crystals by earlier calculations and learned potentials' estimates, so one may have been missed. Unmeasured cells that seem to be only the host with a little of the guest weren't counted."], "on HSE06": ["Our DFT code then relaxed the perfect cell and eight of the defect's structures in HSE06, on the same lattice but without dispersion forces. The perfect cell's atoms moved by up to 0.05 Å, which gained 0.05 eV, and the defect's structures were given the same moves beforehand. The valence-band top and the gap of 0.63 eV are HSE06's by our DFT code for the crystal's own cell, whose atoms were relaxed likewise, but on a k-mesh and with its symmetry kept. That widened the gap by 0.03 eV.", "At each structure's end our DFT code searched for a lower electronic state, with the net spin free. The atoms were held in that search, so it can miss a state that is lower only once they have moved. At a charge of −1 it found a state 0.48 eV lower, with a net moment of 2.0 μB, which isn't counted, since a carrier is in a band or a wide orbital there, which gains too much by exchange with itself in so small a cell. At a charge of −3 it found a state 0.21 eV lower, with a net moment of 2.0 μB, which isn't counted, since a carrier is in a band or a wide orbital there, which gains too much by exchange with itself in so small a cell.", "With r²SCAN+rVV10, VASP also relaxed the states that are stable or nearly so in a larger supercell, of 100 atoms whose images lie 15.1 Å apart, and corrected them likewise. That changed their energies by +0.27 eV at +3, +0.16 eV at +2, +0.17 eV at +1 and +0.03 eV at 0. In that cell they and the perfect crystal were last relaxed with four k-points in place of one, which by itself changed their energies by up to 0.03 eV, except that a state with a trapped or a widely spread carrier kept one, and takes that change from a state without it. HSE06 wasn't run in that cell, and its energies at those charges are given the same changes. Any other charge takes the change of the nearest one that was repeated.", "As the Fermi level rises through the gap, the defect's charge goes from +2 to +1, then 0. (+2/+1) lies 0.03 eV above the valence-band top and 0.60 eV below the conduction-band bottom. (+1/0) lies 0.04 eV above the valence-band top and 0.59 eV below the conduction-band bottom. No negative state was found to be stable in the gap.", "Counting from the valence-band top, the study from r²SCAN+rVV10's energies, in HSE06's gap of 0.60 eV on r²SCAN's structure, has (+3/0) at 0.06 eV.", "At a charge of +2, with one unpaired electron and 69% of the atoms' spin on one W, it has 6 Te at 2.72 to 2.80 Å, where Bi had 6 Te at 3.06 to 3.22 Å, and lies 0.3 Å off the site. At a charge of +1, with two unpaired electrons and 76% of the atoms' spin on one W, it has 6 Te at 2.75 to 2.84 Å, where Bi had 6 Te at 3.06 to 3.22 Å. At a charge of 0, with three unpaired electrons and 76% of the atoms' spin on one W, it has 6 Te at 2.80 to 2.85 Å, where Bi had 6 Te at 3.06 to 3.22 Å, and lies 0.3 Å off the site.", "The defect's own relaxation in HSE06 gained 0.04 eV at +3, 0.03 eV at +2, 0.01 eV at +1, 0.01 eV at 0, 0.03 eV at −1 and 0.03 eV at −3.", "Where W has a partly filled d or f shell, its levels are less sure, since its starting structures and spins come from semilocal functionals, and a hybrid too can misplace such a shell. That near the valence-band top, and at so high a charge, (+2/+1) may not lie in the gap at all, given the error of the correction for the cell's size.", "The charge +1 is stable by only 0.01 eV, which is within this method's error, so it may not be stable at all."], "on DD-RSH-CAM": ["Our DFT code then relaxed the perfect cell and eight of the defect's structures in DD-RSH-CAM, on the same lattice but without dispersion forces. The perfect cell's atoms moved by up to 0.02 Å, which gained 0.00 eV, and the defect's structures were given the same moves beforehand. The valence-band top and the gap of 0.47 eV are DD-RSH-CAM's by our DFT code for the crystal's own cell, whose atoms were relaxed likewise, but on a k-mesh and with its symmetry kept. That widened the gap by 0.01 eV. DD-RSH-CAM's share of exact exchange falls from 100% at short range to 3% at long range, which is the inverse of the crystal's electronic permittivity, and is half way between at 0.4 Å.", "At each structure's end our DFT code searched for a lower electronic state, with the net spin free. The atoms were held in that search, so it can miss a state that is lower only once they have moved. At a charge of −1 it found a state 0.51 eV lower, with a net moment of 2.0 μB, which isn't counted, since a carrier is in a band or a wide orbital there, which gains too much by exchange with itself in so small a cell. At a charge of −3 it found a state 0.25 eV lower, with a net moment of 2.0 μB, which isn't counted, since a carrier is in a band or a wide orbital there, which gains too much by exchange with itself in so small a cell.", "With r²SCAN+rVV10, VASP also relaxed the states that are stable or nearly so in a larger supercell, of 100 atoms whose images lie 15.1 Å apart, and corrected them likewise. That changed their energies by +0.27 eV at +3, +0.16 eV at +2, +0.17 eV at +1 and +0.03 eV at 0. In that cell they and the perfect crystal were last relaxed with four k-points in place of one, which by itself changed their energies by up to 0.03 eV, except that a state with a trapped or a widely spread carrier kept one, and takes that change from a state without it. DD-RSH-CAM wasn't run in that cell, and its energies at those charges are given the same changes. Any other charge takes the change of the nearest one that was repeated.", "The defect is neutral at every Fermi level, with no level found in the gap. No positive state was found to be stable in the gap (though the crossing (+1/0) lies only 0.07 eV inside the valence band). No negative state was found to be stable in the gap.", "Counting from the valence-band top, the study from r²SCAN+rVV10's energies, in HSE06's gap of 0.6 eV, has (+3/0) at 0.06 eV. That puts (+3/0) 0.55 eV below HSE06's conduction-band bottom.", "At a charge of 0, with three unpaired electrons and 76% of the atoms' spin on one W, it has 6 Te at 2.80 to 2.86 Å, where Bi had 6 Te at 3.06 to 3.23 Å, and lies 0.3 Å off the site.", "The defect's own relaxation in DD-RSH-CAM gained 0.04 eV at +3, 0.01 eV at +2, 0.01 eV at +1, 0.01 eV at 0, 0.02 eV at −1 and 0.02 eV at −3.", "Where W has a partly filled d or f shell, its levels are less sure, since its starting structures and spins come from semilocal functionals, and a hybrid too can misplace such a shell."]}, "run_times": ["HSE06 single point, with a search for lower states, in our DFT code (50 atoms): 821 s on 8 vCPUs (Intel Xeon).", "HSE06 relaxation, with a search for lower states, in our DFT code, 9 runs (50 atoms): 300 to 4,476 s each on 8 vCPUs (AMD EPYC, Intel Xeon).", "HSE06 band edges of the host in our DFT code, 2 runs (10 atoms): 20 to 21 s each on 16 vCPUs (Intel Xeon).", "HSE06 relaxation of the host's own cell in our DFT code (10 atoms): 47 s on 8 vCPUs (AMD EPYC).", "DD-RSH-CAM single point, with a search for lower states, in our DFT code (50 atoms): 683 s on 8 vCPUs (Intel Xeon).", "DD-RSH-CAM relaxation, with a search for lower states, in our DFT code, 9 runs (50 atoms): 619 to 4,610 s each on 8 vCPUs (AMD EPYC, Intel Xeon).", "DD-RSH-CAM band edges of the host in our DFT code, 2 runs (10 atoms): 20 to 38 s each on 16 vCPUs (AMD EPYC, Intel Xeon).", "DD-RSH-CAM relaxation of the host's own cell in our DFT code (10 atoms): 58 s on 8 vCPUs (AMD EPYC).", "HSE06 single point of a reference in our DFT code, 2 runs (1 to 2 atoms): 14 to 69 s each on 8 vCPUs (AMD EPYC, Intel Xeon).", "r²SCAN+rVV10 single point, with a search for lower states, in our DFT code, 3 runs (50 atoms): 66 to 151 s each on 8 vCPUs (AMD EPYC, Intel Xeon).", "r²SCAN+rVV10 single point of a reference in our DFT code, 2 runs (1 to 2 atoms): 5 to 6 s each on 8 vCPUs (Intel Xeon)."]}